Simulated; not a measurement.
{"formula": "TlH2Cl3", "space_group": "C2/c", "property": "Bader charges", "method": {"name": "r²SCAN, with Bader's analysis of the density", "program": "our DFT code", "known_error": "In our tests on over 100 crystals, our DFT code's and VASP's mean charges of an element differed by 0.01 e in the median, and by about 0.3 e at most, in perchlorates, where our DFT code's match a calculation with all the electrons."}, "notes": ["Sites are numbered by element in the order of the structure's list, and are given only where an element's atoms differ by 0.05 e or more.", "A Bader charge is not an oxidation state: in a salt it's usually smaller, and in an alloy it also counts how the atoms share the space.", "Our own script averages the atoms' charges, and gives any maximum of the density on a bond between two like atoms of a non-metal or metalloid to those atoms.", "The values leave out spin–orbit coupling.", "The remaining notes are on the crystal's structure and ground state.", "Without spin–orbit coupling, the gap in r²SCAN of a halide of Tl or Pb is typically about 10% too narrow.", "With spin–orbit coupling a gap in r²SCAN is usually too narrow, so it needn't be nearer the real one than the gap without."], "caution": "The crystal's structure or ground state is in some doubt; see the notes after the results.", "values": {"mean_charges_e": {"Tl": 0.8, "H": 0.4, "Cl": -0.53}, "charges_of_unlike_sites_e": {"Cl1": -0.65, "Cl2": -0.47}, "mean_basin_volumes_Å3": {"Tl": 32.4, "H": 3.1, "Cl": 32.7}}, "structure": {"cell": {"a": 11.044, "b": 7.788, "c": 6.975, "beta": 113.88}, "sites": [["Tl", "4e", 0, 0.2225, 0.25], ["H", "8f", 0.1264, 0.3321, 0.733], ["Cl", "4e", 0, 0.8263, 0.25], ["Cl", "8f", 0.2021, 0.5542, 0.183]], "relaxed_in": "r²SCAN", "starting_structure": "a calculated one from the Alexandria database"}, "ground_state": {"method": "r²SCAN", "program": "our DFT code", "energy_above_hull_meV_per_atom": 5, "magnetic_order": "none"}, "notes_on_the_results": {"notes": ["The remaining notes are on the crystal's structure and ground state.", "The crystal's relaxation moved far from the starting structure."]}, "run_times": {"this_property": ["Our DFT code, r²SCAN single point with Bader charges (12 atoms, 144 k-points): 16 s on 4 vCPUs (AMD EPYC)."]}}